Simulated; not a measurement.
{"formula": "CuV2Se2S2", "space_group": "F-43m", "property": "electric field gradients and quadrupole couplings", "method": {"name": "r²SCAN", "program": "dft", "known_error": "In our tests on 74 crystals, none a known magnet or with a U, 83 quadrupole couplings lay typically 10% from the measured ones, but small ones can be far off, and in four salts with nearly degenerate d orbitals Fe's Mössbauer splittings were mostly 1.6 to 3 times too large."}, "notes": ["The gradients are for atoms at rest. Vzz is the tensor's principal value of largest size. A coupling is the size of eQVzz/h, for the isotope's tabulated quadrupole moment Q (Stone, IAEA, INDC(NDS)-0833, 2021). A site's number counts its element's sites in the structure's order.", "The gradients are those of the magnetic state, whose order, uneven filling of the orbitals or slight distortion can give a site a gradient or an asymmetry that the structure's symmetry forbids. Where it makes a site's atoms differ, the largest is given. An NQR line leaves out the hyperfine field of that order, which would split it.", "The remaining notes are on the crystal's structure and ground state.", "Without a U, r²SCAN can turn an insulating sulfide or selenide with moments into a metal, as r²SCAN did GaV₄S₈ in our tests, though most such metals had no gap in HSE06 either.", "r²SCAN can give a metal moments that are too large, or that the real one lacks, and can choose the wrong order."], "caution": "Some of these results are doubtful; see the notes after them.", "structure": {"cell": {"a": 10.09}, "sites": [["Cu", "4a", 0, 0, 0], ["Cu", "4c", 0.25, 0.25, 0.25], ["V", "16e", 0.6114, 0.6114, 0.6114], ["Se", "16e", 0.8659, 0.8659, 0.8659], ["S", "16e", 0.3782, 0.3782, 0.3782]], "relaxed_in": "r²SCAN", "starting_structure": "a calculated one, made by putting other elements into a structure from the Materials Project or the Crystallography Open Database and relaxing it with the learned potential PET-OMat"}, "values": {"sites": {"Cu1": {"Vzz_1e21_V_per_m2": 0.0}, "Cu2": {"Vzz_1e21_V_per_m2": 0.0}, "V": {"Vzz_1e21_V_per_m2": -0.89, "asymmetry": 0.0, "Vzz_axis": "along ⟨111⟩", "isotope": "51V", "quadrupole_coupling_size_MHz": 1.12, "highest_NQR_line_MHz": 0.239}, "Se": {"Vzz_1e21_V_per_m2": 1.3, "asymmetry": 0.0}, "S": {"Vzz_1e21_V_per_m2": -0.14, "asymmetry": 0.0, "isotope": "33S", "quadrupole_coupling_size_MHz": 0.239, "highest_NQR_line_MHz": 0.119}}}, "ground_state": {"method": "r²SCAN", "program": "dft", "energy_above_hull_meV_per_atom": 19, "magnetic_order": "ferromagnetic"}, "notes_on_the_results": {"notes": ["Among the atoms of V, Vzz lies along 4 different directions.", "By Löwdin's projections, V's d orbitals hold 3.71 electrons, and dxy + dx²−y² − (dxz + dyz)/2 − dz² is −0.12, with z along the axis of Vzz. These counts move charge from anions to cations, so they compare only between sites with like neighbours, and to about 0.03 electron. A positive imbalance makes Vzz more positive, but uneven p orbitals, which aren't counted, often outweigh it.", "At Se and S, a coarser mesh of k-points may change the gradient by up to a quarter, or by 0.04 × 10²¹ V/m² where it is small."]}, "run_times": {"this_property": ["r²SCAN single point with electric field gradients (14 atoms, 9×9×9 k-mesh, spin-polarised): 46 s on 16 vCPUs (AMD EPYC).", "r²SCAN single point with electric field gradients (14 atoms, 7×7×7 k-mesh, spin-polarised): 76 s on 4 vCPUs (AMD EPYC).", "r²SCAN single point (14 atoms, 7×7×7 k-mesh, spin-polarised): 76 s on 4 vCPUs (AMD EPYC).", "Together these used 22 vCPU-minutes."]}}